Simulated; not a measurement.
{"formula": "Zr2CuB2", "space_group": "Cmmm", "property": "electric field gradients and quadrupole couplings", "method": {"name": "r²SCAN", "program": "dft", "known_error": "In our tests on 74 crystals, 83 quadrupole couplings of various elements lay typically 10% from the measured ones, and within 25% four times in five, though small ones can be far off."}, "notes": ["The gradients are for atoms at rest. Vzz is the tensor's principal value of largest size. A coupling is the size of eQVzz/h, for the isotope's tabulated quadrupole moment Q (Stone, IAEA, INDC(NDS)-0833, 2021)."], "caution": "Some of these results are doubtful; see the notes after them.", "values": {"sites": {"Zr": {"Vzz_1e21_V_per_m2": 1.76, "asymmetry": 0.97, "isotope": "91Zr", "quadrupole_coupling_size_MHz": 7.5, "highest_NQR_line_MHz": 1.99}, "Cu": {"Vzz_1e21_V_per_m2": -3.58, "asymmetry": 0.34, "Vzz_axis": "along c", "isotope": "63Cu", "quadrupole_coupling_size_MHz": 19.0, "highest_NQR_line_MHz": 9.7}, "B": {"Vzz_1e21_V_per_m2": 0.51, "asymmetry": 0.41, "isotope": "11B", "quadrupole_coupling_size_MHz": 0.499, "highest_NQR_line_MHz": 0.256}}}, "structure": {"cell": {"a": 3.161, "b": 11.89, "c": 3.513}, "sites": [["Zr", "4i", 0, 0.136, 0], ["Cu", "2c", 0.5, 0, 0.5], ["B", "4j", 0, 0.2844, 0.5]], "relaxed_in": "r²SCAN", "starting_structure": "a calculated one from the Open Quantum Materials Database"}, "ground_state": {"method": "r²SCAN", "program": "dft", "energy_above_hull_meV_per_atom": 54, "magnetic_order": "none"}, "notes_on_the_results": {"notes": ["By Löwdin's projections, Cu's d orbitals hold 9.63 electrons, and dxy + dx²−y² − (dxz + dyz)/2 − dz² is −0.04, with z along the axis of Vzz. These counts move charge from anions to cations, so they compare only between sites with like neighbours, and to about 0.03 electron. A positive imbalance makes Vzz more positive, but uneven p orbitals, which aren't counted, often outweigh it.", "At Zr and B, a coarser mesh of k-points may change the gradient by up to a quarter, or by 0.04 × 10²¹ V/m² where it is small.", "Where the asymmetry is near 1, Vzz's sign and axis say little."]}, "run_times": {"this_property": ["r²SCAN single point with electric field gradients (5 atoms, 5,832 k-points): 10 s on 16 vCPUs (Intel Xeon).", "r²SCAN single point with electric field gradients (5 atoms, 2,880 k-points): 67 s on 4 vCPUs (Intel Xeon).", "r²SCAN single point (5 atoms, 1,512 k-points): 16 s on 4 vCPUs (Intel Xeon).", "Together these used 8.2 vCPU-minutes."]}}